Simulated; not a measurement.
{"formula": "Ta2CrFe3", "space_group": "R-3m", "property": "relaxed structure and formation energy", "method": {"name": "r²SCAN", "program": "dft", "known_error": "On magnetic metals in our tests, it missed measured formation enthalpies by 0.08 eV per atom and volumes by 2% on average. Its competing phases and elements may have used any of our builds. Put on one zero, their energies agreed within 0.13 meV per atom in nine of ten, but about one magnetic run in fifty ended in another state."}, "notes": ["A learned potential took the relaxation's first steps, and DFT finished it. No distortion of lower symmetry was looked for, except any that an order of spins or orbitals brings, so the crystal may be unstable against one.", "The values with spin–orbit coupling rest on a further run, with no atom moved and the spins started along c. All the others leave it out.", "The hull is built from a list of measured and predicted phases of these elements, in the same method. Most of those were relaxed by a learned potential and then loosely by DFT, which in a few left the potential's cell as it was.", "In our tests the cohesive energies of 22 transition metals missed by 0.4 eV per atom on average, and a compound carries its elements' errors in proportion.", "The states at the Fermi level are averaged over about 0.1 eV.", "The formation energy is relative to bcc Ta, antiferromagnetic bcc Cr and ferromagnetic bcc Fe.", "Our list of phases has no other structure of this formula, so none was compared.", "r²SCAN puts the magnetic metals Cr, Fe and Co too low in energy beside many of their compounds, so one that has been made can seem unstable, most of all where that element is among its competing phases. In our tests, the formation energies of CoSb, Co₂P, Zr₂Co, HfCo₂, FeGe, FeSi and Cr₃Si lay about 0.1 to 0.2 eV per atom above measured ones, but those of Pt's alloys with Cr or Fe (CrPt₃, FePt, FePt₃ and Fe₃Pt) lay about as far below.", "r²SCAN can give a metal moments that are too large, or that the real one lacks, and can choose the wrong order."], "caution": "Some of these results are doubtful; see the notes after them.", "structure": {"cell": {"a": 4.846, "c": 11.851}, "sites": [["Ta", "6c", 0, 0, 0.3735], ["Cr", "3a", 0, 0, 0], ["Fe", "9d", 0.5, 0, 0.5]], "relaxed_in": "r²SCAN", "before_relaxation": {"source": "a calculated one from the Alexandria database", "space_group": "R-3m", "cell": {"a": 4.855, "c": 11.534}, "sites": [["Ta", "6c", 0, 0, 0.3741], ["Cr", "3a", 0, 0, 0], ["Fe", "9d", 0.5, 0, 0.5]]}}, "values": {"formation_energy_eV_per_atom": -0.036, "energy_above_hull_meV_per_atom": 38, "cohesive_energy_eV_per_atom": 5.6, "band_gap_eV": 0.0, "states_at_fermi_level_per_eV_per_atom": 0.74, "unenhanced_sommerfeld_coefficient_mJ_per_K2_per_mol_of_atoms": 1.75, "density_g_per_cm3": 12.02, "volume_Å3_per_atom": 13.39, "magnetic_order": "antiferromagnetic", "kind_of_order_is_decided_in_this_method": true, "net_moment_μB_per_formula_unit": 0.0, "formation_energy_with_spin_orbit_eV_per_atom": -0.04, "band_gap_with_spin_orbit_eV": 0.0, "states_at_fermi_level_with_spin_orbit_per_eV_per_atom": 0.75, "dimensions_of_bonding": 3, "is_polar": false, "nearest_neighbours_Å": {"Cr–Fe": 2.42, "Ta–Fe": 2.82}, "neighbours": {"Ta": "9 Fe (3 at 2.82 and 6 at 2.85 Å), 3 Cr at 2.84 Å and 4 Ta (3 at 2.95 and 1 at 3.00 Å)", "Cr": "6 Fe at 2.42 Å and 6 Ta at 2.84 Å [icosahedron]", "Fe": "2 Cr at 2.42 Å, 4 Fe at 2.42 Å and 6 Ta (2 at 2.82 and 4 at 2.85 Å) [icosahedron]"}, "lowest_mixture_of_other_formulas": [{"formula": "Ta6Fe7", "space_group": "R-3m", "share_of_atoms": 0.433, "formation_energy_eV_per_atom": -0.094, "structure_is_from": "the Materials Project"}, {"formula": "TaFe2", "space_group": "P6_3/mmc", "share_of_atoms": 0.4, "formation_energy_eV_per_atom": -0.083, "structure_is_from": "the Materials Project"}, {"formula": "Cr", "share_of_atoms": 0.167}], "energy_above_that_mixture_meV_per_atom": 38}, "notes_on_the_results": {"notes": ["In its magnetic order, a distortion shifts atoms by up to 0.02 Å, which is averaged out in the structure that is given."]}, "run_times": {"relaxation_and_ground_state": ["The learned potential PET-OMat, first guess at the structure, which DFT may not use (6 atoms): 9 s on 4 vCPUs (AMD EPYC).", "r²SCAN single point, 15 runs: from 6 s (6 atoms, 432 k-points, light settings) to 52 s (12 atoms, 256 k-points, spin-polarised, light settings) on 4 vCPUs (Intel Xeon), summing to 5.1 min.", "r²SCAN single point, 6 runs (12 atoms, spin-polarised): from 13 s (500 k-points) to 34 s (216 k-points, light settings) on 16 vCPUs, summing to 2.3 min.", "r²SCAN relaxation, 6 runs (spin-polarised): from 10 s (6 atoms, 8×8×8 k-mesh, 9 steps) to 74 s (12 atoms, 256 k-points, 9 steps) on 16 vCPUs, summing to 2.7 min.", "r²SCAN single point, 3 runs (6 atoms, spin-polarised, light settings): from 28 s (7×7×7 k-mesh) to 35 s (392 k-points) on 4 vCPUs (Intel Xeon), summing to 94 s.", "r²SCAN single point with band energies (12 atoms, 500 k-points, bands at 154 k-points, spin-polarised): 47 s on 16 vCPUs (Intel Xeon).", "r²SCAN single point with density of states (12 atoms, 108 k-points, 864-point k-mesh for the density of states, spin-polarised): 14 s on 16 vCPUs (Intel Xeon).", "r²SCAN+SOC single point with density of states (12 atoms, 108 k-points, 864-point k-mesh for the density of states): 37 s on 16 vCPUs (Intel Xeon).", "Together these used 2.2 vCPU-hours."]}}